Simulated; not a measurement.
{"formula": "YFeO4", "space_group": "I4_1/amd", "property": "phonon spectrum", "method": {"name": "harmonic phonons by finite displacements in r²SCAN+U", "program": "The DFT code for the forces and phonopy 4.13 for the interpolation, with our own scripts for the force constants and sums", "known_error": "In our tests of r²SCAN on magnetic insulators, mostly with a U, the highest optical frequency at Γ, without any longitudinal shift, was typically 1% from the measured one and at worst 35% (17 crystals), and the entropy, which lacks the spins' part, up to 22% too low (4)."}, "notes": ["The force constants are from frozen waves at 4 distinct wavevectors, on a superlattice that is at least 11 Å across.", "The LO–TO splitting is from Born charges and ε∞ found by perturbation theory with PBEsol+U, on the crystal as relaxed in PBEsol+U, with a U of 3.5 eV on Fe, so the longitudinal modes and the highest frequency are less sure than the rest.", "The optical frequencies at Γ are without the shift of the longitudinal modes.", "The sums over the modes are given whether or not the crystal survives to each temperature, and leave out anharmonicity, thermal expansion and the spins' part.", "An instability between the calculated wavevectors could be missed, as could a weak one to a uniform strain.", "The Debye temperature is that of a Debye spectrum with the same mean frequency, and can lie far from the usual one, which rests on the sound waves.", "The dispersion's lines are in the reciprocal axes of the conventional cell, and run from Γ up to the wave that doubles the primitive cell. A point with * is interpolated, which is least sure for the lowest branches, and can make a real mode imaginary. At ζ = 0 the longitudinal modes have their shift for that direction.", "Wavevectors q are in the reciprocal axes of the conventional cell.", "The remaining notes are on the crystal's structure and ground state.", "In our tests on oxides, the gap in r²SCAN with a U missed measured ones by 0.5 eV on average, and was about as often too wide as too narrow.", "r²SCAN+U can choose the wrong magnetic order, or give one to a crystal that really has none."], "structure": {"origin_choice": 2, "cell": {"a": 7.062, "c": 6.351}, "sites": [["Y", "4a", 0, 0.75, 0.125], ["Fe", "4b", 0, 0.25, 0.375], ["O", "16h", 0, 0.0743, 0.1894]], "relaxed_in": "r²SCAN+U (U = 2.5 eV on Fe)", "starting_structure": "a calculated one from the Alexandria database"}, "values": {"has_imaginary_modes": false, "highest_frequency_cm-1": 863, "optical_frequencies_at_gamma_cm-1": [71, 116, 116, 156, 167, 167, 171, 172, 173, 173, 224, 224, 239, 239, 261, 272, 273, 325, 325, 358, 358, 430, 464, 473, 502, 645, 645, 707, 712, 712, 778, 779, 779], "highest_longitudinal_frequency_at_gamma_cm-1": 802, "frequencies_at_zone_boundary_cm-1": {"q = (0, 0, 1)": [53, 53, 118, 118, 141, 141, 156, 156, 163, 163, 177, 177, 202, 202, 209, 209, 253, 253, 266, 266, 323, 323, 353, 353, 449, 449, 500, 500, 629, 629, 719, 719, 728, 728, 827, 827], "q = (1/2, 0, 1/2)": [75, 105, 114, 121, 123, 129, 149, 151, 172, 190, 198, 200, 205, 226, 233, 240, 252, 255, 257, 275, 323, 330, 331, 333, 421, 450, 488, 523, 641, 686, 692, 717, 726, 738, 774, 851], "q = (1/2, 1/2, 0)": [89, 89, 123, 123, 151, 151, 151, 151, 162, 162, 173, 173, 206, 206, 234, 234, 256, 256, 262, 262, 332, 332, 336, 336, 457, 457, 484, 484, 678, 678, 719, 719, 767, 767, 782, 782]}, "dispersion_cm-1": {"(ζ, 0, 0)": {"ζ = 0": [0, 0, 0, 71, 116, 116, 156, 167, 171, 172, 173, 173, 192, 224, 236, 239, 239, 261, 272, 273, 325, 341, 358, 358, 430, 464, 473, 502, 645, 707, 712, 712, 747, 778, 779, 779], "ζ = 1/2*": [50, 71, 113, 123, 133, 134, 146, 154, 160, 166, 175, 186, 192, 219, 229, 229, 246, 259, 260, 272, 324, 332, 341, 354, 442, 465, 477, 500, 637, 696, 716, 720, 728, 753, 794, 817], "ζ = 1": [53, 53, 118, 118, 141, 141, 156, 156, 163, 163, 177, 177, 202, 202, 209, 209, 253, 253, 266, 266, 323, 323, 353, 353, 449, 449, 500, 500, 629, 629, 719, 719, 728, 728, 827, 827]}, "(ζ, ζ, 0)": {"ζ = 0": [0, 0, 0, 71, 116, 116, 156, 167, 171, 172, 173, 173, 192, 224, 236, 239, 239, 261, 272, 273, 325, 341, 358, 358, 430, 464, 473, 502, 645, 707, 712, 712, 747, 778, 779, 779], "ζ = 1/4*": [50, 74, 93, 95, 124, 127, 133, 166, 172, 175, 177, 181, 198, 225, 229, 235, 242, 260, 265, 271, 324, 337, 348, 348, 439, 470, 470, 497, 652, 704, 711, 732, 732, 778, 782, 784], "ζ = 1/2": [89, 89, 123, 123, 151, 151, 151, 151, 162, 162, 173, 173, 206, 206, 234, 234, 256, 256, 262, 262, 332, 332, 336, 336, 457, 457, 484, 484, 678, 678, 719, 719, 767, 767, 782, 782]}, "(0, 0, ζ)": {"ζ = 0": [0, 0, 0, 71, 116, 116, 156, 167, 167, 171, 172, 173, 173, 224, 224, 239, 239, 272, 273, 320, 325, 325, 358, 358, 430, 466, 473, 502, 645, 645, 707, 712, 712, 779, 779, 802], "ζ = 1/2*": [61, 61, 98, 98, 99, 128, 128, 179, 180, 186, 200, 206, 206, 228, 234, 234, 250, 256, 256, 268, 329, 329, 335, 335, 415, 452, 484, 535, 640, 640, 714, 718, 718, 742, 759, 862], "ζ = 1": [53, 53, 118, 118, 141, 141, 156, 156, 163, 163, 177, 177, 202, 202, 209, 209, 253, 253, 266, 266, 323, 323, 353, 353, 449, 449, 500, 500, 629, 629, 719, 719, 728, 728, 827, 827]}}, "density_of_states": {"bin_width_cm-1": 50, "percent_of_modes": [0, 4, 15, 15, 12, 9, 10, 1, 4, 5, 2, 0, 2, 3, 11, 3, 2, 0]}, "mean_frequency_cm-1": 352, "mean_frequency_by_element_cm-1": {"Y": 177, "Fe": 346, "O": 396}, "debye_temperature_of_the_mean_frequency_K": 674, "widest_gap_cm-1": 93, "branch_groups": [{"branches": 24, "range_cm-1": [0, 358], "kinetic_energy_percent": {"O": 58, "Y": 25, "Fe": 17}}, {"branches": 4, "range_cm-1": [415, 536], "kinetic_energy_percent": {"O": 90}}, {"branches": 8, "range_cm-1": [629, 863], "kinetic_energy_percent": {"O": 80, "Fe": 20}}], "zero_point_energy_meV_per_atom": 65.4, "vibrational_free_energy_meV_per_atom": {"50 K": 65, "100 K": 64, "200 K": 54, "298 K": 36, "600 K": -54, "1000 K": -229}, "vibrational_entropy_J_per_K_mol_atoms": {"50 K": 1.2, "100 K": 5.2, "200 K": 13.8, "298 K": 20.7, "600 K": 35.7, "1000 K": 47.8}, "isochoric_heat_capacity_J_per_K_mol_atoms": {"50 K": 3.1, "100 K": 8.9, "200 K": 15.7, "298 K": 19.2, "600 K": 23.1, "1000 K": 24.2}, "isochoric_specific_heat_at_298_K_J_per_g_K": 0.552, "mean_on_site_force_constant_N_per_m": {"Y": 195, "Fe": 601, "O": 197}, "rms_displacement_along_one_axis_at_298_K_Å": {"Y": 0.076, "Fe": 0.076, "O": 0.105}, "rms_displacement_along_one_axis_at_0_K_Å": {"Y": 0.036, "Fe": 0.039, "O": 0.063}, "rms_displacement_by_axis_at_298_K_Å": {"Y": {"c": 0.063, "perpendicular to c": 0.081}, "Fe": {"c": 0.058, "perpendicular to c": 0.083}, "O": {"c": 0.083, "perpendicular to c": 0.115}}}, "ground_state": {"method": "r²SCAN+U", "program": "dft", "energy_above_hull_meV_per_atom": 204, "magnetic_order": "ferromagnetic"}, "notes_on_the_results": {"notes": ["The zone's boundary is listed only where a wave doubles the cell. The softest mode there has 45% of its kinetic energy on Y, 31% on Fe and 25% on O, and moves the atoms mostly perpendicular to c.", "The forces are those of its calculated ferromagnetic order at 0 K.", "The remaining notes are on the crystal's structure and ground state.", "The gap depends on the magnetic order: on the k-points of the final runs in r²SCAN+U, an order with opposed spins at +5.9 meV per Fe has a gap about 0.5 eV wider than the given order's."]}, "run_times": {"this_property": ["r²SCAN+U single point (12 atoms, 360 k-points, spin-polarised): 23 s on 4 vCPUs (AMD EPYC).", "r²SCAN+U single point, 28 runs (spin-polarised): from 25 s (12 atoms, 360 k-points) to 93 s (24 atoms, 180 k-points) on 16 vCPUs (AMD EPYC), summing to 25 min.", "PBEsol+U single point, 9 runs (12 atoms, spin-polarised): from 7 s (32 k-points, light settings) to 16 s (256 k-points) on 4 vCPUs (AMD EPYC), summing to 88 s.", "PBEsol+U search for the lowest filling of the orbitals, 2 runs (12 atoms, 3×3×3 k-mesh, spin-polarised, light settings): 5 s each on 4 vCPUs (AMD EPYC).", "PBEsol+U relaxation (12 atoms, 5×5×5 k-mesh, spin-polarised, 7 steps): 20 s on 4 vCPUs (AMD EPYC).", "PBEsol+U single point with band energies (12 atoms, 256 k-points, bands at 97 k-points, spin-polarised): 9 s on 16 vCPUs (AMD EPYC).", "PBEsol+U single point with band energies (12 atoms, 256 k-points, bands at 21 k-points, spin-polarised): 19 s on 4 vCPUs (AMD EPYC).", "PBEsol+U DFPT permittivity and Born charges with their ground state (12 atoms, 256 k-points, further k-points of its own for the field's response, spin-polarised): 54 s on 16 vCPUs (AMD EPYC).", "phonopy, phonon spectrum and thermal properties from given force constants (12 atoms): 3 s on 4 vCPUs (AMD EPYC).", "phonopy, phonon density of states from given force constants (12 atoms): 2 s on 4 vCPUs (AMD EPYC).", "phonopy, phonon dispersion from given force constants (12 atoms): 2 s on 4 vCPUs (AMD EPYC).", "Together these used 7.2 vCPU-hours."]}}